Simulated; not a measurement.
{"formula": "Sc4Ti2Sn3C3", "space_group": "C2/c", "property": "relaxed structure and formation energy", "method": {"name": "r²SCAN", "program": "dft", "known_error": "On alloys and other crystals with few anions or none in our tests, it missed measured formation enthalpies by 0.05 eV per atom and volumes by 1.5% on average. Its competing phases and elements may have used any of our builds. Put on one zero, their energies agreed within 0.13 meV per atom in nine of ten, but about one magnetic run in fifty ended in another state."}, "notes": ["A learned potential took the relaxation's first steps, and DFT finished it. No distortion of lower symmetry was looked for, except any that an order of spins or orbitals brings, so the crystal may be unstable against one.", "The values with spin–orbit coupling rest on a further run, with no atom moved. All the others leave it out.", "The hull is built from a list of measured and predicted phases of these elements, in the same method. Most of those were relaxed by a learned potential and then loosely by DFT, which in a few left the potential's cell as it was.", "In our tests the cohesive energies of 22 transition metals missed by 0.4 eV per atom on average, and a compound carries its elements' errors in proportion.", "The states at the Fermi level are averaged over about 0.1 eV.", "A label such as Sc1 counts that element's sites, in the structure's order.", "Our list of phases has no other structure of this formula, so none was compared.", "r²SCAN puts grey tin, the reference for Sn, about 0.1 eV per atom too far below white tin, the metal (against the real difference in Mehl et al., arXiv:2010.07168). So a metal's formation energy can be about 0.1 eV too high for each Sn atom, as our fit to measured intermetallics also finds, with a wide scatter. That changes its energy above the hull only where elemental Sn is a competing phase."], "values": {"formation_energy_eV_per_atom": -0.796, "energy_above_hull_meV_per_atom": 29, "cohesive_energy_eV_per_atom": 5.64, "band_gap_eV": 0.0, "states_at_fermi_level_per_eV_per_atom": 0.33, "unenhanced_sommerfeld_coefficient_mJ_per_K2_per_mol_of_atoms": 0.77, "density_g_per_cm3": 5.45, "volume_Å3_per_atom": 16.95, "magnetic_order": "none", "formation_energy_with_spin_orbit_eV_per_atom": -0.797, "band_gap_with_spin_orbit_eV": 0.0, "states_at_fermi_level_with_spin_orbit_per_eV_per_atom": 0.33, "dimensions_of_bonding": 3, "is_polar": false, "nearest_neighbours_Å": {"Ti–C": 2.11, "Sc–C": 2.28, "Sc–Sn": 3.06}, "neighbours": {"Sc1 and Sc2": "3 C at 2.28 to 2.33 Å, 4 Ti at 3.00 to 3.36 Å, 3 Sn at 3.06 to 3.08 Å and 5 Sc at 3.09 to 3.35 Å", "Ti": "3 C (2 at 2.11 and 1 at 2.16 Å), 1 Ti at 2.91 Å, 8 Sc (2 at 3.00, 4 at 3.28 and 2 at 3.36 Å) and 3 Sn (1 at 3.09 and 2 at 3.10 Å)", "Sn1 and Sn2": "4 Sc at 3.06 to 3.08 Å, 2 Ti at 3.09 to 3.10 Å and 6 Sn at 3.11 to 3.40 Å [anticuboctahedron]", "C1": "2 Ti at 2.16 Å and 4 Sc at 2.28 Å [CTi₂Sc₄ octahedron, angles 85 to 95°]", "C2": "2 Ti at 2.11 Å and 4 Sc (2 at 2.29 and 2 at 2.33 Å) [CTi₂Sc₄ octahedron, angles 83 to 99°]"}, "lowest_mixture_of_other_formulas": [{"formula": "Sc4Sn2C", "space_group": "I4/mmm", "share_of_atoms": 0.583, "formation_energy_eV_per_atom": -0.855, "structure_is_from": "Alexandria"}, {"formula": "TiC", "space_group": "Fm-3m", "share_of_atoms": 0.333, "formation_energy_eV_per_atom": -0.98, "structure_is_from": "the Materials Project"}, {"formula": "Sn", "share_of_atoms": 0.083}], "energy_above_that_mixture_meV_per_atom": 29}, "structure": {"cell": {"a": 9.904, "b": 5.717, "c": 14.752, "beta": 103.02}, "sites": [["Sc", "8f", 0.1122, 0.078, 0.0855], ["Sc", "8f", 0.2186, 0.0859, 0.4145], ["Ti", "8f", 0.0608, 0.4141, 0.9254], ["Sn", "4e", 0, 0.897, 0.25], ["Sn", "8f", 0.1567, 0.4264, 0.2489], ["C", "4c", 0.25, 0.25, 0], ["C", "8f", 0.0773, 0.2679, 0.5]], "relaxed_in": "r²SCAN", "before_relaxation": {"source": "a calculated one from the Open Quantum Materials Database", "space_group": "C2/c", "cell": {"a": 9.906, "b": 5.724, "c": 14.848, "beta": 102.99}, "sites": [["Sc", "8f", 0.1121, 0.0784, 0.0849], ["Sc", "8f", 0.219, 0.0856, 0.4151], ["Ti", "8f", 0.0606, 0.4144, 0.9255], ["Sn", "4e", 0, 0.8983, 0.25], ["Sn", "8f", 0.1579, 0.4242, 0.2488], ["C", "4c", 0.25, 0.25, 0], ["C", "8f", 0.0778, 0.2665, 0.5]]}}, "notes_on_the_results": {"notes": ["Through its 3 C, each Sc shares edges with 2 Sc and 1 Ti, and corners with 5 Sc (Sc–C–Sc 90 to 180°) and 4 Ti. Through its 3 C, Ti shares edges with 2 Sc and 1 Ti, and corners with 8 Sc and 1 Ti (Ti–C–Ti 180°). That count leaves out Sn.", "The formation energy is relative to hcp Sc (ferromagnetic in r²SCAN, unlike the real metal; the moments lower that metal by about 40 meV per Sc atom), ω-Ti (lower in r²SCAN than its usual form), grey Sn and graphite.", "No lower state came from starting with parallel or opposed spins."]}, "run_times": {"relaxation_and_ground_state": ["The learned potential PET-MAD, first guess at the structure, which DFT may not use (24 atoms): 37 s on 4 vCPUs (AMD EPYC).", "r²SCAN single point (24 atoms, 24 k-points, spin-polarised): 34 s on 4 vCPUs (AMD EPYC).", "r²SCAN single point, 11 runs: from 5 s (24 atoms, 72 k-points, light settings) to 73 s (48 atoms, 36 k-points, spin-polarised, light settings) on 16 vCPUs, summing to 5.9 min.", "r²SCAN relaxation (24 atoms, 96 k-points, 5 steps): 35 s on 16 vCPUs (Intel Xeon).", "r²SCAN single point with band energies (24 atoms, 120 k-points, bands at 164 k-points): 35 s on 16 vCPUs (AMD EPYC).", "r²SCAN single point with density of states (24 atoms, 50 k-points, 400-point k-mesh for the density of states): 16 s on 16 vCPUs (AMD EPYC).", "r²SCAN+SOC single point with density of states (24 atoms, 50 k-points, 400-point k-mesh for the density of states): 97 s on 16 vCPUs (Intel Xeon).", "Together these used 2.5 vCPU-hours."]}}